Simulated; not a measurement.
{"formula": "Zr3Ni2RuGa3", "space_group": "P-62m", "property": "optical response and colour of a metal", "method": {"name": "r²SCAN", "program": "dft", "known_error": "In our tests on 21 metals, its reflectance near 633 nm missed the measured one by 4 percentage points in the median, but by 19 to 28 in copper, TiN and AuAl₂, and in an earlier test by 38 in VN."}, "notes": ["The spectrum is that of independent particles, without local fields or spin–orbit coupling. The free electrons' damping isn't calculated, but taken as 0.1 eV. The transitions between bands are smeared by 0.1 eV, and their lifetimes, which would smooth peaks and dips, are left out.", "A reflectance is a flat surface's at normal incidence, and the colour is that of its mirror reflection in daylight. They and ε are means over polarisations. The film is free-standing and has that mean ε, and the sunlight is AM1.5G. The sphere is far smaller than the wavelength, and a value for a range is a mean over photon energy.", "The lowest plasmon is taken as the first energy at which ε₁ rises through zero with an ε₂ under 2, or under 5 if that zero is sharp. The strongest peak of energy loss can lie far higher. Over 8 eV ε₁ often grazes zero, so the plasmon can be many eV wide, and another zero could have counted. Its energy hasn't been tested against measurement."], "structure": {"cell": {"a": 7.1, "c": 3.298}, "sites": [["Zr", "3f", 0.3927, 0, 0], ["Ni", "2d", "1/3", "2/3", 0.5], ["Ru", "1a", 0, 0, 0], ["Ga", "3g", 0.7174, 0, 0.5]], "relaxed_in": "r²SCAN", "starting_structure": "a calculated one from the Open Quantum Materials Database"}, "values": {"unscreened_plasma_energy_of_free_electrons_eV": 2.46, "least_unscreened_plasma_energy_over_polarisations_eV": 1.67, "polarisation_of_plasmon_and_onset": "along c", "lowest_plasmon_eV": 16.98, "interband_onset_eV": null, "reflectance_percent": {"450 nm": 53, "550 nm": 51, "633 nm": 48, "650 nm": 48}, "permittivity_at_633_nm": {"ε1": 14, "ε2": 19}, "interband_ε2": {"0.5 eV": 43, "0.75 eV": 38, "1 eV": 24, "1.25 eV": 14, "1.5 eV": 21, "2 eV": 20, "3 eV": 22, "5 eV": 8.9}, "colour_CIELAB": {"L*": 77, "a*": -2, "b*": -3, "C*": 3}, "sunlight_absorbed_by_an_opaque_piece_percent": 49, "daylight_through_a_10_nm_film_percent": 19, "width_of_hyperbolic_range_eV": 0.0, "absorption_of_a_small_sphere_in_water_um2_per_um3": {"400 to 700 nm": 9.0, "700 to 1350 nm": 4.5}, "mean_interband_ε2_from_800_to_2500_nm": 27}, "ground_state": {"method": "r²SCAN", "program": "dft", "energy_above_hull_meV_per_atom": 36, "magnetic_order": "none"}, "notes_on_the_results": {"notes": ["The free electrons' plasma energy is 2.46 eV (1.7 across c and 3.5 along c). The plasmon is given for light polarised along c, where the crystal conducts best. That polarisation's ε₁ first rises through zero at 0.88 eV, but with an ε₂ of 20 that is too damped to count as a plasmon. The lowest zero that is sharp, or has little loss, is the plasmon at 16.98 eV.", "Up to 8 eV, the mean ε₂ of the transitions between bands has a local peak of 26 at 2.5 eV. For light polarised along c, the ε₂ of the transitions between bands is already over 1 at 0.3 eV, the lowest energy that is looked at, so no onset is given. A clear window, in which it stays under 1 just above the plasmon, is looked for only where the plasmon lies under 5 eV.", "Between 0.5 and 5 eV, a small sphere of it in water absorbs with its most prominent peak at 1.16 eV, where its cross-section for each volume is 5.2 μm² per μm³ and ε is 6.1 + 14i for the polarisation that absorbs most. By 5 eV that cross-section has risen further, to 58. The sphere's plasmon needs ε₁ near −3.5 and a small ε₂.", "From 0.3 eV, the lowest energy that is looked at, to 0.87 eV, ε₁ is negative for one polarisation and positive for another, and that is the widest of several such stretches. But to count as hyperbolic it has to be larger in size than ε₂ in both, and no such range is 0.05 eV wide. Within that stretch it comes nearest at 0.44 eV, where ε is 28 + 53i across c and −22 + 41i along c."]}, "run_times": {"this_property": ["r²SCAN single point with independent-particle optics (9 atoms, 468 k-points, 139 bands, k·p interpolation between the k-points): 89 s on 4 vCPUs (AMD EPYC)."]}}